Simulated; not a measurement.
{"formula": "Sc7Au2S2", "space_group": "Imm2", "property": "electric field gradients and quadrupole couplings", "method": {"name": "r²SCAN", "program": "dft", "known_error": "These runs use the DFT code's usual PAW data, as the ground state did."}, "notes": ["The gradients are for atoms at rest. Vzz is the tensor's principal value of largest size. A coupling is the size of eQVzz/h, for the isotope's tabulated quadrupole moment Q (Stone, IAEA, INDC(NDS)-0833, 2021). A site's number counts its element's sites in the structure's order.", "Spin–orbit coupling is left out, which can move the gradients at and beside Au. In our tests it moved some heavy elements' by next to nothing, and Bi's in Bi₂Se₃ by over half.", "The gradients are those of the magnetic state, whose order, uneven filling of the orbitals or slight distortion can give a site a gradient or an asymmetry that the structure's symmetry forbids. Where it makes a site's atoms differ, the largest is given. An NQR line leaves out the hyperfine field of that order, which would split it.", "The remaining notes are on the crystal's structure and ground state.", "r²SCAN can give a metal moments that are too large, or that the real one lacks, and can choose the wrong order."], "caution": "Some of these results are doubtful; see the notes after them.", "structure": {"cell": {"a": 3.68, "b": 13.841, "c": 8.745}, "sites": [["Sc", "2a", 0, 0, 0], ["Sc", "4d", 0, 0.1098, 0.4], ["Sc", "4d", 0, 0.3214, 0.6195], ["Sc", "4d", 0, 0.3719, 0.2403], ["Au", "4d", 0, 0.236, 0.9147], ["S", "2a", 0, 0, 0.6526], ["S", "2b", 0, 0.5, 0.743]], "relaxed_in": "r²SCAN", "starting_structure": "a guess, made by putting other elements into a structure that a learned potential had relaxed, and scaling its cell"}, "values": {"sites": {"Sc1": {"Vzz_1e21_V_per_m2": 3.71, "asymmetry": 0.54, "isotope": "45Sc", "quadrupole_coupling_size_MHz": 19.7, "highest_NQR_line_MHz": 4.09}, "Sc2": {"Vzz_1e21_V_per_m2": -2.86, "asymmetry": 0.22, "isotope": "45Sc", "quadrupole_coupling_size_MHz": 15.2, "highest_NQR_line_MHz": 3.25}, "Sc3": {"Vzz_1e21_V_per_m2": 3.18, "asymmetry": 0.09, "isotope": "45Sc", "quadrupole_coupling_size_MHz": 16.9, "highest_NQR_line_MHz": 3.62}, "Sc4": {"Vzz_1e21_V_per_m2": 0.26, "asymmetry": 0.9, "isotope": "45Sc", "quadrupole_coupling_size_MHz": 1.36, "highest_NQR_line_MHz": 0.267}, "Au": {"Vzz_1e21_V_per_m2": 24.3, "asymmetry": 0.79, "Vzz_axis": "along a", "isotope": "197Au", "quadrupole_coupling_size_MHz": 321, "highest_NQR_line_MHz": 177}, "S1": {"Vzz_1e21_V_per_m2": 2.1, "asymmetry": 0.35, "isotope": "33S", "quadrupole_coupling_size_MHz": 3.52, "highest_NQR_line_MHz": 1.8}, "S2": {"Vzz_1e21_V_per_m2": 0.68, "asymmetry": 0.98, "isotope": "33S", "quadrupole_coupling_size_MHz": 1.15, "highest_NQR_line_MHz": 0.659}}}, "ground_state": {"method": "r²SCAN", "program": "dft", "energy_above_hull_meV_per_atom": 70, "magnetic_order": "ferromagnetic"}, "notes_on_the_results": {"notes": ["By Löwdin's projections in the DFT code, Au's d orbitals hold 9.50 electrons, and dxy + dx²−y² − (dxz + dyz)/2 − dz² is −0.01, with z along the axis of Vzz. These counts move charge from anions to cations, so they compare only between sites with like neighbours, and to about 0.03 electron. A positive imbalance makes Vzz more positive, but uneven p orbitals, which aren't counted, often outweigh it.", "The gradient at Au is less sure than the known error says. Those of linear gold(I) were 11 to 38% too small, and those of square-planar gold(III) up to 1.9 mm/s off, most of all where the measured one is near zero.", "At Sc1, Sc2, Sc3, Sc4, S1 and S2, a coarser mesh of k-points may change the gradient by up to a quarter, or by 0.04 × 10²¹ V/m² where it is small.", "Where the asymmetry is near 1, Vzz's sign and axis say little."]}, "run_times": {"this_property": ["r²SCAN single point with electric field gradients (11 atoms, 864 k-points, spin-polarised): 61 s on 16 vCPUs (AMD EPYC).", "r²SCAN single point with electric field gradients on a coarser k-mesh as a check (11 atoms, 432 k-points, spin-polarised): 2.9 min on 4 vCPUs (Intel Xeon).", "r²SCAN single point (11 atoms, 432 k-points, spin-polarised): 44 s on 16 vCPUs (AMD EPYC).", "Together these used 40 vCPU-minutes."]}}